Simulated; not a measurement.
{"series": "Defects on In's site in InN, at a charge of +2, as scatterers of heat", "what_changes": "the guest", "about": "These values are gathered from the members' own records, and the series may have further members that aren't given here. A pair of members is compared in the methods that have both. The methods disagree on it if two put it in opposite orders, each by more than any stated margin, and it's otherwise too close to tell if one is within that margin. Signs are counted likewise. A percentage is null where the mean size is within the margin. Agreement between methods doesn't show that they're right.", "quantities": [{"quantity": "the thermal resistivity that 1e20 defects per cm³ add at 300 K, in m K/kW", "methods_and_checks": ["Each value is from VASP's force constants in that method, our T-matrix for one defect, and phono3py's Boltzmann equation, with our own sum over the three lowest branches. HSE06 and PBEsol take part of their force constants from r²SCAN, so the three aren't independent. Scattering by free carriers is left out, and for dopants that give them the measured added resistivity is typically four times r²SCAN's. For other impurities r²SCAN's is typically off by a factor of 1.6, either way. Both missed our pass mark of 1.5. Defects nearly always lower the conductivity, so the tally of signs says little here."], "members": [{"member": "P", "r²SCAN": 10.6, "HSE06": 9.86, "PBEsol": 10.5}, {"member": "V", "r²SCAN": 9.43, "HSE06": 8.82, "PBEsol": 9.83}, {"member": "As", "r²SCAN": 8.01, "HSE06": 7.45, "PBEsol": 8.05}, {"member": "Sb", "r²SCAN": 4.44, "HSE06": 4.33, "PBEsol": 4.37}, {"member": "Ta", "r²SCAN": 6.17, "HSE06": 6.01, "PBEsol": 6.4}], "agreement": {"all methods": {"on_each_member's_sign": {"agree": 5, "disagree": 0}, "on_each_pair's_order": {"agree": 10, "disagree": 0}}, "HSE06 against r²SCAN": {"on_each_member's_sign": {"agree": 5, "disagree": 0}, "on_each_pair's_order": {"agree": 10, "disagree": 0}, "mean_difference": -0.436, "mean_absolute_difference_as_percent_of_the_mean_size": 5.6, "mean_absolute_difference_in_changes_between_members_as_percent_of_their_mean_size": 11.0}, "PBEsol against r²SCAN": {"on_each_member's_sign": {"agree": 5, "disagree": 0}, "on_each_pair's_order": {"agree": 10, "disagree": 0}, "mean_difference": 0.1, "mean_absolute_difference_as_percent_of_the_mean_size": 2.2, "mean_absolute_difference_in_changes_between_members_as_percent_of_their_mean_size": 8.3}}}, {"quantity": "the fall in the conductivity, as a mean over directions, at 300 K with 1e20 defects per cm³, in per cent", "methods_and_checks": ["Each value is from VASP's force constants in that method, our T-matrix for one defect, and phono3py's Boltzmann equation, with our own sum over the three lowest branches. HSE06 and PBEsol take part of their force constants from r²SCAN, so the three aren't independent. Scattering by free carriers is left out, and for dopants that give them the measured added resistivity is typically four times r²SCAN's. For other impurities r²SCAN's is typically off by a factor of 1.6, either way. Both missed our pass mark of 1.5. Defects nearly always lower the conductivity, so the tally of signs says little here."], "members": [{"member": "P", "r²SCAN": 54.6, "HSE06": 55.7, "PBEsol": 53.3}, {"member": "V", "r²SCAN": 51.8, "HSE06": 53.0, "PBEsol": 51.6}, {"member": "As", "r²SCAN": 47.7, "HSE06": 48.8, "PBEsol": 46.7}, {"member": "Sb", "r²SCAN": 33.6, "HSE06": 35.6, "PBEsol": 32.2}, {"member": "Ta", "r²SCAN": 41.3, "HSE06": 43.5, "PBEsol": 41.0}], "agreement": {"margin": 1.0, "all methods": {"on_each_member's_sign": {"agree": 5, "disagree": 0}, "on_each_pair's_order": {"agree": 10, "disagree": 0}}, "HSE06 against r²SCAN": {"on_each_member's_sign": {"agree": 5, "disagree": 0}, "on_each_pair's_order": {"agree": 10, "disagree": 0}, "mean_difference": 1.52, "mean_absolute_difference_as_percent_of_the_mean_size": 3.3, "mean_absolute_difference_in_changes_between_members_as_percent_of_their_mean_size": 5.9}, "PBEsol against r²SCAN": {"on_each_member's_sign": {"agree": 5, "disagree": 0}, "on_each_pair's_order": {"agree": 10, "disagree": 0}, "mean_difference": -0.84, "mean_absolute_difference_as_percent_of_the_mean_size": 1.8, "mean_absolute_difference_in_changes_between_members_as_percent_of_their_mean_size": 6.5}}}, {"quantity": "the guest's mean stiffness against being moved alone, as a change in per cent from that of the atom that it replaces", "methods_and_checks": ["Each value is from VASP's force constants in that method, our T-matrix for one defect, and phono3py's Boltzmann equation, with our own sum over the three lowest branches. HSE06 and PBEsol take part of their force constants from r²SCAN, so the three aren't independent. Scattering by free carriers is left out, and for dopants that give them the measured added resistivity is typically four times r²SCAN's. For other impurities r²SCAN's is typically off by a factor of 1.6, either way. Both missed our pass mark of 1.5."], "members": [{"member": "P", "r²SCAN": 108.0, "HSE06": 114.0, "PBEsol": 109.0}, {"member": "V", "r²SCAN": 102.0, "HSE06": 102.0, "PBEsol": 103.0}, {"member": "As", "r²SCAN": 84.0, "HSE06": 92.0, "PBEsol": 81.0}, {"member": "Sb", "r²SCAN": 83.0, "HSE06": 91.0, "PBEsol": 80.0}, {"member": "Ta", "r²SCAN": 138.0, "HSE06": 139.0, "PBEsol": 141.0}], "agreement": {"margin": 2.0, "all methods": {"on_each_member's_sign": {"agree": 5, "disagree": 0}, "on_each_pair's_order": {"agree": 9, "disagree": 0, "too_close_to_tell": 1}}, "HSE06 against r²SCAN": {"on_each_member's_sign": {"agree": 5, "disagree": 0}, "on_each_pair's_order": {"agree": 9, "disagree": 0, "too_close_to_tell": 1}, "mean_difference": 4.6, "mean_absolute_difference_as_percent_of_the_mean_size": 4.5, "mean_absolute_difference_in_changes_between_members_as_percent_of_their_mean_size": 17.2}, "PBEsol against r²SCAN": {"on_each_member's_sign": {"agree": 5, "disagree": 0}, "on_each_pair's_order": {"agree": 9, "disagree": 0, "too_close_to_tell": 1}, "mean_difference": -0.2, "mean_absolute_difference_as_percent_of_the_mean_size": 2.1, "mean_absolute_difference_in_changes_between_members_as_percent_of_their_mean_size": 11.9}}}]}